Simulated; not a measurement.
{"formula": "Rb3AuH6", "space_group": "I4/mmm", "property": "spin–orbit splittings at the band edges", "method": {"name": "r²SCAN with spin–orbit coupling", "program": "dft", "known_error": "In our tests on 11 semiconductors with no atom heavier than tellurium, r²SCAN's split-off energies were typically 5% under the measured ones (in Carrier and Wei, arXiv:cond-mat/0403409), while its gaps are usually too narrow, and its spin splittings have had only one test against measurement (Sakano et al., arXiv:1205.3005)."}, "notes": ["The bands, and so the gap, were made self-consistent with spin–orbit coupling, with no atom moved.", "The crystal has an inversion, which with time reversal keeps every level twofold, so no band's spins are split.", "Coordinates of k are in the reciprocal axes of the conventional cell.", "The remaining notes are on the crystal's structure and ground state.", "The gap in r²SCAN is typically 20 to 30% too narrow, by our tests."], "structure": {"cell": {"a": 5.72, "c": 12.406}, "sites": [["Rb", "2a", 0, 0, 0], ["Rb", "4d", 0, 0.5, 0.25], ["Au", "2b", 0, 0, 0.5], ["H", "4e", 0, 0, 0.2227], ["H", "8j", 0.2148, 0.5, 0]], "relaxed_in": "r²SCAN", "starting_structure": "a calculated one, made by putting other elements into a structure from the Materials Project or the Crystallography Open Database and relaxing it with the learned potential PET-OMat"}, "values": {"r²SCAN_gap_without_the_coupling_eV": 1.62, "r²SCAN_gap_with_the_coupling_eV": 1.65, "valence_top_at": "zone-boundary point k = (0.5, 0.5, 0.5)", "conduction_bottom_at": "zone-boundary point k = (0, 0, 1)", "valence_spin_splitting_meV": 0, "valence_spin_splitting_coefficient_α_eV_Å": 0, "conduction_spin_splitting_meV": 0, "conduction_spin_splitting_coefficient_α_eV_Å": 0}, "ground_state": {"method": "r²SCAN", "program": "dft", "energy_above_hull_meV_per_atom": 32, "magnetic_order": "none"}, "notes_on_the_results": {"notes": ["Without the coupling, neither edge is a threefold level that lies clear of the other bands, so no split-off energy is given."]}, "run_times": {"this_property": ["r²SCAN+SOC single point with band energies (10 atoms, 75 k-points, with a search for the band edges over many further k-points): 7 s on 16 vCPUs (AMD EPYC)."]}}